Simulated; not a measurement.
{"formula": "BiInO3", "space_group": "Pnma", "property": "Seebeck coefficient against doping and temperature", "of": {"carriers": "holes"}, "method": {"name": "Boltzmann equation at a constant relaxation time, on HSE06's bands with spin–orbit coupling, as our own script fitted them to its levels and r²SCAN's", "program": "The DFT code and BoltzTraP2 26.3.1", "known_error": "In our only tests with gaps over 1 eV in r²SCAN, on three oxides and TiCoSb, whose gaps reach 2.2 eV, it fell short of all 14 measured coefficients, typically by a third. Our checks add no k-points between the lines that a note describes, so a value can occasionally be off by several times what they show, above all where many bands cross near an edge, as in a supercell."}, "notes": ["Each mass is that of one parabolic band with as many holes and the same conductivity or Seebeck coefficient.", "The values without an axis are for grains of all orientations side by side.", "While one sign of carrier conducts, the coefficient depends on how the relaxation time changes with energy, and not on its length. The second set of values has scattering in proportion to the density of states, which in doped crystals missed measurements by more, nearly always falling short, and sometimes had the wrong sign.", "Doping only moves the Fermi level in the static crystal's bands, which is crude at 10²¹ per cm³. Phonon drag and polarons are left out, and whether the crystal can be so doped or so heated isn't calculated.", "The remaining notes are on the crystal's structure and ground state.", "A real form can lie above another if it is made at high pressure or temperature. DFT can also misrank two forms, as r²SCAN puts rutile above anatase, and hcp Co above bcc.", "With spin–orbit coupling a gap in r²SCAN is usually too narrow, so it needn't be nearer the real one than the gap without."], "caution": "Some of these results are doubtful; see the notes after them.", "values": {"net_doping_per_cm3": [1e+18, 1e+19, 1e+20, 1e+21], "seebeck_coefficient_microvolt_per_K": {"300 K": [685, 487, 292, 120], "600 K": [774, 576, 378, 189], "900 K": [815, 617, 419, 223]}, "seebeck_coefficient_with_scattering_by_density_of_states_microvolt_per_K": {"300 K": [638, 440, 246, 79], "600 K": [730, 532, 335, 153], "900 K": [782, 584, 387, 196]}, "seebeck_coefficient_by_axis_microvolt_per_K": {"a": {"300 K": [669, 471, 275, 102], "600 K": [758, 560, 363, 178], "900 K": [807, 609, 411, 219]}, "b": {"300 K": [709, 511, 315, 140], "600 K": [794, 595, 397, null], "900 K": [null, null, null, null]}, "c": {"300 K": [688, 490, 295, 124], "600 K": [773, 575, 377, 186], "900 K": [810, 611, 413, 216]}}, "conductivity_over_relaxation_time_1e18_per_ohm_m_s": {"300 K": [0.0091, 0.091, 0.89, 8.0], "600 K": [0.0078, 0.078, 0.77, 7.3], "900 K": [0.007, 0.07, 0.69, 6.7]}, "conductivity_over_relaxation_time_by_axis_1e18_per_ohm_m_s": {"a": {"300 K": [0.013, 0.13, 1.2, 9.9], "600 K": [0.0096, 0.096, 0.94, 8.4], "900 K": [0.0081, 0.081, 0.8, 7.5]}, "b": {"300 K": [0.0078, 0.078, 0.78, 8.2], "600 K": [0.008, 0.08, 0.8, null], "900 K": [null, null, null, null]}, "c": {"300 K": [0.0066, 0.066, 0.65, 6.1], "600 K": [0.0058, 0.058, 0.58, 5.5], "900 K": [0.0051, 0.051, 0.51, 4.8]}}, "fermi_level_below_the_valence_band_top_eV": {"300 K": [-0.14, -0.08, -0.02, 0.07], "600 K": [-0.34, -0.23, -0.1, 0.03], "900 K": [-0.57, -0.39, -0.21, -0.01]}, "conductivity_mass_in_electron_masses": {"300 K": [3.1, 3.1, 3.1, 3.5], "600 K": [3.6, 3.6, 3.6, 3.8], "900 K": [4.0, 4.0, 4.1, 4.2]}, "seebeck_mass_in_electron_masses": {"300 K": [4.4, 4.4, 4.4, 4.5], "600 K": [4.4, 4.4, 4.4, 4.4], "900 K": [4.0, 4.0, 4.0, 3.9]}, "highest_power_factor_over_relaxation_time_1e10_W_per_m_K2_s": {"300 K": 12, "600 K": 26, "900 K": 33}, "doping_at_that_power_factor_per_cm3": {"300 K": 7e+20, "600 K": 1e+21, "900 K": 1e+21}, "seebeck_coefficient_at_that_power_factor_microvolt_per_K": {"300 K": 144, "600 K": 189, "900 K": 223}, "gap_of_these_bands_eV": 3.38}, "structure": {"cell": {"a": 6.038, "b": 8.125, "c": 5.6}, "sites": [["Bi", "4c", 0.0409, 0.25, 0.4881], ["In", "4a", 0, 0, 0], ["O", "4c", 0.4548, 0.25, 0.6327], ["O", "8d", 0.1842, 0.5576, 0.6701]], "relaxed_in": "r²SCAN", "starting_structure": "a calculated one from the Materials Project"}, "ground_state": {"method": "r²SCAN", "program": "dft", "energy_above_hull_meV_per_atom": 36, "magnetic_order": "none"}, "notes_on_the_results": {"notes": ["The bands are r²SCAN's, corrected by a fit to HSE06's own levels at 38 k-points. Near the edges the fit misses a point that is left out of it by about 2 meV, on average.", "The bands have a gap of 3.38 eV.", "Within 0.3 eV of their top, the valence bands have maxima at a point near k = (0, 0, 0.17) (2 valleys) and at the zone-boundary point k = (0, 0.5, 0.5) (one valley, 0.11 eV lower). Here k is in the reciprocal axes of the conventional cell. Valleys with a barrier of under 15 meV between them count as one. Where two bands cross, the interpolation can make the crossing look like a valley.", "The sums count the calculated bands' states within 1.2 eV of the band edges, with BoltzTraP2's limit on the Fermi function's argument (fd._FD_XMAX) set to 60. For the second set, our script finds the mean squared velocity at each energy in bins of 0.005 meV, on up to eight randomly shifted k-meshes.", "BoltzTraP2 interpolated the bands from 436 k-points that symmetry leaves distinct, and misses further points near the edges by about 2 meV. The crystal's lattice planes lie up to 8.1 Å apart, so each k-point near a band edge was put on a line of 16 across the zone, at right angles to those planes. As a check, the sums were repeated with lines of half as many, and with a Fourier series that is smoother from one line to the next, each time with other random shifts. That changes the given tables of Seebeck coefficients and conductivities by 5% or less, with a coefficient's size taken as at least 86 μV/K and at most 500. Any that it changes by over 5%, or doesn't give, is null, as is an axis's coefficient wherever its conductivity is. So is any mass or power factor that rests on one, or itself changes by over 10%, or whose best doping isn't settled.", "The highest power factor is sought among the dopings of 10¹⁷ to 10²¹ per cm³ that give the coefficient the carriers' own sign, and leave the Fermi level within 0.5 eV of the gap. At 600 and 900 K it is still rising at one of those limits.", "The remaining notes are on the crystal's structure and ground state.", "Another structure of this formula, one from the Materials Project in space group Pna2_1, lies 8 meV per atom below the crystal.", "Without spin–orbit coupling, a wide gap in r²SCAN of an oxide of Bi is typically within about 10% of the measured edge of absorption."]}, "run_times": {"this_property": ["r²SCAN+SOC single point with band energies, 11 runs (20 atoms, 36 k-points): from 14 s (bands at 8 k-points) to 89 s (bands at 68 k-points) on 16 vCPUs, summing to 8.3 min.", "Gaussian-process model of a hybrid's correction to the bands, 3 runs: 2 s each on 4 vCPUs (AMD EPYC), summing to 6 s.", "HSE06+SOC single point with band energies, 4 runs (20 atoms, 18 k-points, light settings): from 79 s (bands at 6 k-points) to 1.9 min (bands at 9 k-points) on 32 vCPUs (AMD EPYC), summing to 6.6 min.", "BoltzTraP2, band interpolation and Boltzmann transport, 3 runs (20 atoms, 9 bands): from 8 s (268 irreducible k-points) to 12 s (436 irreducible k-points) on 4 vCPUs (AMD EPYC), summing to 32 s.", "BoltzTraP2, band interpolation and search for valleys (20 atoms, 9 bands, 170 irreducible k-points): 2 s on 4 vCPUs (AMD EPYC).", "Together these used 5.8 vCPU-hours."]}}